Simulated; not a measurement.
{"formula": "CrFe3As4", "space_group": "Pm", "property": "electric field gradients and quadrupole couplings", "method": {"name": "r²SCAN", "program": "dft", "known_error": "In our tests on 74 crystals, none a known magnet or with a U, 83 quadrupole couplings lay typically 10% from the measured ones, but small ones can be far off, and in four salts with nearly degenerate d orbitals Fe's Mössbauer splittings were mostly 1.6 to 3 times too large."}, "notes": ["The gradients are for atoms at rest. Vzz is the tensor's principal value of largest size. A coupling is the size of eQVzz/h, for the isotope's tabulated quadrupole moment Q (Stone, IAEA, INDC(NDS)-0833, 2021). A site's number counts its element's sites in the structure's order.", "At Cr, Fe1, Fe2 and Fe3, a coarser mesh of k-points may change the gradient by up to a quarter, or by 0.04 × 10²¹ V/m² where it is small.", "The gradients are those of the magnetic state, whose order, uneven filling of the orbitals or slight distortion can give a site a gradient or an asymmetry that the structure's symmetry forbids. Where it makes a site's atoms differ, the largest is given. An NQR line leaves out the hyperfine field of that order, which would split it.", "The remaining notes are on the crystal's structure and ground state.", "r²SCAN puts the magnetic metals Cr, Fe and Co too low in energy beside many of their compounds, so one that has been made can seem unstable, most of all where that element is among its competing phases.", "r²SCAN can give a metal moments that are too large, or that the real one lacks, and can choose the wrong order."], "caution": "Some of these results are doubtful; see the notes after them.", "values": {"sites": {"Cr": {"Vzz_1e21_V_per_m2": 1.46, "asymmetry": 0.26, "isotope": "53Cr", "quadrupole_coupling_size_MHz": 5.31, "highest_NQR_line_MHz": 2.68}, "Fe1": {"Vzz_1e21_V_per_m2": -6.04, "asymmetry": 0.25}, "Fe2": {"Vzz_1e21_V_per_m2": -4.57, "asymmetry": 0.35}, "Fe3": {"Vzz_1e21_V_per_m2": -3.26, "asymmetry": 0.32}, "As1": {"Vzz_1e21_V_per_m2": -6.61, "asymmetry": 0.15, "Vzz_axis": "at 16° to its shortest bond (to Fe)", "isotope": "75As", "quadrupole_coupling_size_MHz": 49.7, "highest_NQR_line_MHz": 25.0}, "As2": {"Vzz_1e21_V_per_m2": -10.1, "asymmetry": 0.97, "Vzz_axis": "towards a neighbouring Cr", "isotope": "75As", "quadrupole_coupling_size_MHz": 75.9, "highest_NQR_line_MHz": 43.5}, "As3": {"Vzz_1e21_V_per_m2": -3.52, "asymmetry": 0.49, "Vzz_axis": "at 23° to its shortest bond (to Fe)", "isotope": "75As", "quadrupole_coupling_size_MHz": 26.5, "highest_NQR_line_MHz": 13.8}, "As4": {"Vzz_1e21_V_per_m2": -7.68, "asymmetry": 0.95, "Vzz_axis": "towards a neighbouring Fe", "isotope": "75As", "quadrupole_coupling_size_MHz": 57.7, "highest_NQR_line_MHz": 32.9}}}, "structure": {"cell": {"a": 5.532, "b": 3.465, "c": 6.203, "beta": 89.55}, "sites": [["Cr", "1a", 0, 0, 0], ["Fe", "1a", 0.4987, 0, 0.9193], ["Fe", "1b", 0.488, 0.5, 0.5073], ["Fe", "1b", 0.9912, 0.5, 0.4128], ["As", "1a", 0.2012, 0, 0.6312], ["As", "1a", 0.7047, 0, 0.2942], ["As", "1b", 0.2939, 0.5, 0.14], ["As", "1b", 0.7827, 0.5, 0.7858]], "relaxed_in": "r²SCAN", "starting_structure": "a calculated one from the Materials Project"}, "ground_state": {"method": "r²SCAN", "program": "dft", "energy_above_hull_meV_per_atom": 49, "magnetic_order": "antiferromagnetic"}, "notes_on_the_results": {"notes": ["By Löwdin's projections, As1's p orbital along the axis of Vzz holds 1.33 electrons, and the two across it 1.23 each on average; As2's p orbital along the axis of Vzz holds 1.34 electrons, and the two across it 1.20 each on average; As4's p orbital along the axis of Vzz holds 1.32 electrons, and the two across it 1.23 each on average. These counts move charge from anions to cations, so they compare only between sites with like neighbours, and to about 0.03 electron. In our tests an imbalance of under 0.2 electron followed the gradient poorly.", "Where the asymmetry is near 1, Vzz's sign and axis say little.", "The remaining notes are on the crystal's structure and ground state.", "Against the structure on which the magnetic orders were first compared, the lowest one's relaxation strains the crystal by up to 2.0% and shifts atoms by up to 0.11 Å."]}, "run_times": {"this_property": ["r²SCAN single point with electric field gradients, 2 runs (16 atoms, spin-polarised): 1.7 min (360 k-points) and 3.2 min (784 k-points) on 16 vCPUs (AMD EPYC).", "r²SCAN single point (16 atoms, 336 k-points, spin-polarised): 1.8 min on 16 vCPUs (AMD EPYC).", "Together these used 1.8 vCPU-hours."]}}